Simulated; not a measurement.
{"material": "amorphous Be₀.₈Ti₀.₂O₁.₀₃N₀.₁₁ on GaN", "family": "amorphous insulators on GaN and silicon carbide", "design": {"channel": "GaN", "host": "Be", "guest": "Ti", "share": 0.2, "nitrogen": 0.1}, "what": "one cell of amorphous Be₀.₈Ti₀.₂O₁.₀₃N₀.₁₁", "formula": "Be52Ti13N8O66", "method": "Quenched from the melt with the learned potential PET-MAD, which also gave the vibrations, and relaxed with its cell in r²SCAN (our DFT code). The gap with vibrations is from one snapshot, so its difference from the gap at rest is noisy. A gap is at Γ. It passes over one filled level for every 20 anions, and up to as many empty ones that are spread over fewer than ten atoms. The optical permittivity is from r²SCAN in VASP.", "check_against_measurements": {"summary": "Barriers for holes were compared with 18 photoemission values from three groups, mostly of simple oxides on GaN. A change of insulator within one group's values was 0.63 eV off, against 1.03 eV for predicting no change, but among the metal oxides alone it was hardly better than predicting no change. Barriers for electrons failed the same check (1.6 eV off, no better than no change), and oxynitrides, the interface's own dipole and the other properties are unchecked.", "properties": {"barrier for holes": {"bar": "missed, with an error in a change of 0.63 eV, where 0.5 was allowed and predicting no change gives 1.03", "least_change_taken_as_resolved": "0.65 eV"}}, "failed": {"barrier for electrons": "an error in a change of 1.63 eV, against a bar of 0.50 and 1.60 for predicting no change"}}, "known_limit": "Against 12 measured cases on GaN and SiC, ten of this method's conduction edges were within about 0.8 eV, as often high as low. MgO's was about 3 eV too low, and that of an oxide of Al and Ti 1.5 eV too high. So a change in the barrier for electrons between insulators was no better than predicting none.", "caveats": ["By our own rule, a cell is partly crystallised if its cations' strongest Bragg peak is over half a perfect crystal's. Glassy ones have 0.15 to 0.4 of it, and some lie between.", "The hybrid's gaps of these glasses can miss those of real films by about 2 eV either way. Silica's is 9.9 eV against a measured 8.9 (Afanas'ev and Stesmans, 2000), and MgO's barriers on GaN are 2.3 eV for holes and 0.1 for electrons, against a measured 1.2 and 2.8 (Supardan and colleagues, 2019)."], "quench_ps": 14.7, "partly_crystallised": false, "density_g_cm3": 2.716, "optical_permittivity_zz": 3.452, "gap_ev": {"r2scan": 3.596, "hse06": 4.822, "dielectric_dependent_pbe0": 5.97, "dielectric_dependent_pbe0_with_vibrations": 5.534}, "cations": {"Be": {"anions_around": 3.481, "median_bond_angstrom": 1.603}, "Ti": {"anions_around": 5.0, "median_bond_angstrom": 1.892}}, "largest_force_left_ev_angstrom": 0.047, "structure_from_learned_potential": {"lattice_angstrom": [[11.141, 0.0, 0.0], [0.0, 11.141, 0.0], [0.0, 0.0, 11.141]], "sites_fractional": [["O", 0.0337, 0.0201, 0.3865], ["Be", 0.3367, 0.2044, 0.9152], ["O", 0.472, 0.981, 0.1295], ["O", 0.8398, 0.4706, 0.974], ["O", 0.4811, 0.383, 0.5674], ["Be", 0.3559, 0.6758, 0.5355], ["Ti", 0.4296, 0.6478, 0.7446], ["Be", 0.6088, 0.3551, 0.5978], ["Be", 0.609, 0.7056, 0.5385], ["O", 0.5083, 0.186, 0.2348], ["O", 0.322, 0.8123, 0.057], ["Ti", 0.7828, 0.9928, 0.8941], ["O", 0.8631, 0.8658, 0.4334], ["Be", 0.6079, 0.947, 0.1186], ["O", 0.3442, 0.5084, 0.7506], ["O", 0.9655, 0.0045, 0.6161], ["O", 0.6465, 0.244, 0.3915], ["O", 0.9516, 0.7633, 0.0162], ["Be", 0.6194, 0.7697, 0.9287], ["O", 0.8915, 0.2562, 0.6051], ["Be", 0.6872, 0.523, 0.4147], ["Be", 0.525, 0.9316, 0.5265], ["Be", 0.2279, 0.4975, 0.3876], ["Be", 0.2627, 0.2366, 0.3633], ["O", 0.3759, 0.2257, 0.4302], ["N", 0.6414, 0.8458, 0.5116], ["Be", 0.6336, 0.2325, 0.2541], ["O", 0.3204, 0.5357, 0.4967], ["O", 0.7651, 0.6976, 0.1676], ["Be", 0.2635, 0.4835, 0.6239], ["Be", 0.2557, 0.2124, 0.1331], ["Ti", 0.7212, 0.5337, 0.8901], ["O", 0.9281, 0.4984, 0.5622], ["O", 0.4318, 0.9184, 0.6209], ["O", 0.0835, 0.1603, 0.7154], ["Be", 0.9231, 0.0005, 0.4722], ["O", 0.1169, 0.9716, 0.0673], ["O", 0.8163, 0.1193, 0.786], ["Be", 0.7066, 0.1745, 0.0424], ["O", 0.7413, 0.2307, 0.1655], ["O", 0.062, 0.1925, 0.9533], ["Ti", 0.3645, 0.0327, 0.7198], ["O", 0.1841, 0.3289, 0.108], ["Be", 0.4973, 0.1682, 0.3811], ["Ti", 0.6904, 0.967, 0.4073], ["O", 0.8467, 0.7794, 0.6631], ["Be", 0.9148, 0.8354, 0.3059], ["O", 0.6663, 0.2422, 0.9294], ["N", 0.7208, 0.0283, 0.0424], ["Be", 0.4659, 0.5079, 0.5081], ["Be", 0.3773, 0.2827, 0.5617], ["N", 0.2812, 0.5492, 0.2551], ["O", 0.776, 0.5553, 0.7333], ["O", 0.0681, 0.7947, 0.6262], ["O", 0.9221, 0.9193, 0.1909], ["N", 0.1705, 0.7693, 0.8883], ["Ti", 0.073, 0.2911, 0.2549], ["O", 0.5767, 0.4605, 0.9334], ["Be", 0.4842, 0.5678, 0.9841], ["O", 0.581, 0.8092, 0.0676], ["Be", 0.5312, 0.9474, 0.8416], ["O", 0.1078, 0.5772, 0.4046], ["Be", 0.443, 0.843, 0.1252], ["O", 0.1816, 0.8321, 0.2809], ["Be", 0.6344, 0.6954, 0.1263], ["Be", 0.1411, 0.3009, 0.7179], ["Ti", 0.2563, 0.906, 0.9423], ["Be", 0.8306, 0.714, 0.0476], ["O", 0.2554, 0.3417, 0.64], ["O", 0.7406, 0.6873, 0.9453], ["Be", 0.7808, 0.7807, 0.53], ["O", 0.5286, 0.6696, 0.8779], ["O", 0.806, 0.0844, 0.4577], ["O", 0.398, 0.8977, 0.8506], ["Be", 0.0255, 0.4874, 0.8342], ["Be", 0.4454, 0.1124, 0.1383], ["O", 0.2227, 0.9779, 0.6299], ["O", 0.541, 0.0375, 0.4347], ["Be", 0.9569, 0.4517, 0.0433], ["Be", 0.9466, 0.3811, 0.6362], ["O", 0.5225, 0.0742, 0.8003], ["Ti", 0.0984, 0.0175, 0.2441], ["O", 0.9912, 0.6302, 0.8149], ["Be", 0.2528, 0.6973, 0.0065], ["O", 0.0716, 0.453, 0.9631], ["Be", 0.1258, 0.3172, 0.9677], ["Ti", 0.223, 0.5044, 0.094], ["Be", 0.3152, 0.8104, 0.3308], ["Be", 0.9862, 0.8934, 0.0568], ["Be", 0.0183, 0.0873, 0.0255], ["N", 0.9081, 0.2878, 0.3368], ["O", 0.4265, 0.7678, 0.2552], ["O", 0.957, 0.7033, 0.2844], ["O", 0.3571, 0.1789, 0.0515], ["Be", 0.9267, 0.1417, 0.6874], ["O", 0.6911, 0.9421, 0.2445], ["O", 0.541, 0.5401, 0.3788], ["O", 0.2595, 0.0755, 0.8616], ["O", 0.3231, 0.7916, 0.4631], ["O", 0.2231, 0.2974, 0.8587], ["O", 0.404, 0.1719, 0.6495], ["Be", 0.7112, 0.2107, 0.7992], ["Be", 0.7957, 0.9718, 0.1591], ["O", 0.7323, 0.6389, 0.5059], ["Be", 0.1429, 0.1576, 0.8468], ["Be", 0.8808, 0.4203, 0.2801], ["Ti", 0.1439, 0.701, 0.7213], ["Be", 0.836, 0.6323, 0.2634], ["Ti", 0.1218, 0.6781, 0.2685], ["O", 0.1362, 0.6503, 0.1011], ["O", 0.9788, 0.4301, 0.1785], ["Be", 0.7896, 0.5278, 0.5841], ["O", 0.1775, 0.3525, 0.3687], ["Be", 0.9515, 0.8639, 0.6351], ["O", 0.9356, 0.9835, 0.9536], ["N", 0.3337, 0.5655, 0.9999], ["O", 0.7894, 0.5136, 0.3133], ["N", 0.2006, 0.1528, 0.2558], ["O", 0.3005, 0.7361, 0.6699], ["O", 0.4387, 0.2869, 0.8456], ["O", 0.1415, 0.5594, 0.635], ["O", 0.6327, 0.2666, 0.7015], ["Be", 0.5096, 0.2018, 0.7413], ["O", 0.5418, 0.5907, 0.1233], ["Be", 0.8695, 0.6636, 0.7365], ["Be", 0.1032, 0.0412, 0.6416], ["Be", 0.3305, 0.3675, 0.7809], ["O", 0.6545, 0.8844, 0.8527], ["Be", 0.0382, 0.7146, 0.9255], ["O", 0.7143, 0.4174, 0.5255], ["Ti", 0.4441, 0.6006, 0.2555], ["Ti", 0.7977, 0.2567, 0.4611], ["N", 0.4969, 0.6383, 0.5966], ["O", 0.03, 0.3856, 0.7439], ["O", 0.9795, 0.1456, 0.1648], ["Be", 0.5573, 0.3278, 0.9093], ["Be", 0.3029, 0.866, 0.5818], ["Be", 0.0489, 0.5542, 0.5286], ["Be", 0.8657, 0.2087, 0.2183]]}, "structure_after_r2scan": {"lattice_angstrom": [[11.063, -0.052, 0.033], [-0.052, 11.16, 0.025], [0.033, 0.025, 11.184]], "sites_fractional": [["O", 0.0354, 0.0203, 0.3862], ["Be", 0.3361, 0.2036, 0.9143], ["O", 0.4715, 0.9816, 0.1315], ["O", 0.8382, 0.4746, 0.9785], ["O", 0.4804, 0.3835, 0.5673], ["Be", 0.3561, 0.6756, 0.5371], ["Ti", 0.4313, 0.6459, 0.7447], ["Be", 0.6089, 0.3559, 0.5975], ["Be", 0.6095, 0.7042, 0.5345], ["O", 0.508, 0.1881, 0.2341], ["O", 0.3212, 0.8122, 0.0575], ["Ti", 0.7834, 0.9949, 0.895], ["O", 0.8639, 0.8663, 0.4332], ["Be", 0.6084, 0.9486, 0.1189], ["O", 0.3433, 0.507, 0.7511], ["O", 0.966, 0.0023, 0.6155], ["O", 0.6462, 0.243, 0.3912], ["O", 0.953, 0.7612, 0.0174], ["Be", 0.6193, 0.7708, 0.9288], ["O", 0.8926, 0.2554, 0.6037], ["Be", 0.6872, 0.5214, 0.4134], ["Be", 0.5238, 0.9307, 0.5242], ["Be", 0.2274, 0.4977, 0.3881], ["Be", 0.2628, 0.2366, 0.3632], ["O", 0.3757, 0.2245, 0.431], ["N", 0.6408, 0.8452, 0.5081], ["Be", 0.6342, 0.2351, 0.2538], ["O", 0.3199, 0.5364, 0.4972], ["O", 0.7645, 0.698, 0.1674], ["Be", 0.2635, 0.4828, 0.6238], ["Be", 0.2567, 0.2129, 0.131], ["Ti", 0.7203, 0.5348, 0.8913], ["O", 0.9281, 0.499, 0.5638], ["O", 0.4335, 0.9184, 0.6224], ["O", 0.0826, 0.1593, 0.7158], ["Be", 0.9242, 0.9999, 0.4723], ["O", 0.1178, 0.9715, 0.0669], ["O", 0.8165, 0.1206, 0.786], ["Be", 0.7075, 0.1784, 0.0425], ["O", 0.7419, 0.2345, 0.1648], ["O", 0.059, 0.1918, 0.9529], ["Ti", 0.366, 0.0319, 0.7204], ["O", 0.1835, 0.3273, 0.1061], ["Be", 0.4974, 0.1684, 0.3805], ["Ti", 0.6902, 0.968, 0.4062], ["O", 0.8462, 0.7775, 0.6611], ["Be", 0.9139, 0.8353, 0.3059], ["O", 0.667, 0.2448, 0.9287], ["N", 0.7228, 0.0321, 0.0439], ["Be", 0.4653, 0.5077, 0.5073], ["Be", 0.3768, 0.2821, 0.5615], ["N", 0.2817, 0.5475, 0.2558], ["O", 0.774, 0.5542, 0.7335], ["O", 0.0689, 0.7916, 0.6241], ["O", 0.9235, 0.9188, 0.191], ["N", 0.1711, 0.7681, 0.8884], ["Ti", 0.0739, 0.2902, 0.2546], ["O", 0.5738, 0.4614, 0.9321], ["Be", 0.4838, 0.5689, 0.9857], ["O", 0.5812, 0.8112, 0.0673], ["Be", 0.5321, 0.9494, 0.842], ["O", 0.1078, 0.5773, 0.4058], ["Be", 0.4424, 0.8436, 0.1259], ["O", 0.1829, 0.8316, 0.2816], ["Be", 0.6337, 0.6979, 0.1264], ["Be", 0.1389, 0.3008, 0.718], ["Ti", 0.2551, 0.9062, 0.9437], ["Be", 0.8307, 0.7111, 0.0471], ["O", 0.2539, 0.3412, 0.6391], ["O", 0.7406, 0.6893, 0.9443], ["Be", 0.7816, 0.7806, 0.5285], ["O", 0.5266, 0.6714, 0.8792], ["O", 0.8078, 0.0843, 0.4566], ["O", 0.3982, 0.9001, 0.8521], ["Be", 0.0227, 0.4867, 0.8345], ["Be", 0.4461, 0.1133, 0.1381], ["O", 0.2228, 0.9752, 0.6337], ["O", 0.5397, 0.0363, 0.4332], ["Be", 0.9565, 0.4528, 0.0449], ["Be", 0.9448, 0.3812, 0.6367], ["O", 0.5253, 0.0757, 0.7997], ["Ti", 0.0999, 0.0167, 0.2445], ["O", 0.9899, 0.6297, 0.8149], ["Be", 0.2515, 0.6974, 0.0099], ["O", 0.0698, 0.4522, 0.9622], ["Be", 0.1242, 0.3169, 0.9666], ["Ti", 0.2206, 0.5035, 0.0952], ["Be", 0.3167, 0.8107, 0.3329], ["Be", 0.9872, 0.8916, 0.057], ["Be", 0.0183, 0.0863, 0.0271], ["N", 0.9096, 0.2873, 0.3358], ["O", 0.4266, 0.7666, 0.2554], ["O", 0.9555, 0.7037, 0.2858], ["O", 0.3585, 0.1787, 0.0498], ["Be", 0.9269, 0.1424, 0.6872], ["O", 0.6919, 0.9424, 0.2439], ["O", 0.5409, 0.5408, 0.3791], ["O", 0.2586, 0.0761, 0.8618], ["O", 0.3243, 0.7918, 0.4651], ["O", 0.2214, 0.2968, 0.8578], ["O", 0.4043, 0.1721, 0.6501], ["Be", 0.712, 0.213, 0.7986], ["Be", 0.7978, 0.9731, 0.1594], ["O", 0.7332, 0.6392, 0.5035], ["Be", 0.1415, 0.1574, 0.8471], ["Be", 0.8817, 0.4205, 0.2792], ["Ti", 0.1436, 0.6996, 0.7214], ["Be", 0.8345, 0.6323, 0.263], ["Ti", 0.1209, 0.6779, 0.2693], ["O", 0.1359, 0.6495, 0.1033], ["O", 0.9812, 0.4309, 0.1791], ["Be", 0.7891, 0.5285, 0.5828], ["O", 0.1773, 0.352, 0.3675], ["Be", 0.9525, 0.8616, 0.6327], ["O", 0.9359, 0.9806, 0.9535], ["N", 0.3328, 0.565, 0.0031], ["O", 0.7893, 0.5125, 0.3117], ["N", 0.2024, 0.1537, 0.2548], ["O", 0.3024, 0.735, 0.6715], ["O", 0.4386, 0.2868, 0.844], ["O", 0.1418, 0.5585, 0.6362], ["O", 0.6342, 0.2676, 0.7003], ["Be", 0.51, 0.2025, 0.7411], ["O", 0.5429, 0.5914, 0.1216], ["Be", 0.8681, 0.6629, 0.7362], ["Be", 0.1036, 0.0403, 0.6425], ["Be", 0.3301, 0.366, 0.7799], ["O", 0.6552, 0.8862, 0.8536], ["Be", 0.0369, 0.7139, 0.924], ["O", 0.7145, 0.4178, 0.5239], ["Ti", 0.4438, 0.5999, 0.2548], ["Ti", 0.7982, 0.2559, 0.4606], ["N", 0.4983, 0.6371, 0.5969], ["O", 0.0266, 0.3844, 0.7452], ["O", 0.9795, 0.1446, 0.1652], ["Be", 0.5565, 0.3281, 0.9092], ["Be", 0.3042, 0.8648, 0.5846], ["Be", 0.0495, 0.5558, 0.5303], ["Be", 0.8659, 0.2088, 0.2172]]}, "run_times": ["r²SCAN and HSE06 on the channel's crystal in our DFT code (4 atoms): 11 s on 16 vCPUs (Intel Xeon).", "melt, quench and vibrations of the glass with PET-MAD, 6 runs (139 atoms): 2,732 to 3,923 s each on 4 vCPUs (AMD EPYC, Intel Xeon).", "r²SCAN relaxation of the glass in our DFT code, 6 runs (139 atoms): 199 to 431 s each on 16 vCPUs (AMD EPYC, Intel Xeon).", "levels of the glass in our DFT code, once with HSE06 and twice with dielectric-dependent PBE0, 6 runs (139 atoms): 222 to 507 s each on 16 vCPUs (AMD EPYC, Intel Xeon).", "melt and quench of the insulator on the channel with PET-MAD, 10 runs (316 atoms): 957 to 1,997 s each on 16 vCPUs (AMD EPYC, Intel Xeon).", "r²SCAN relaxation of the stack in our DFT code, 10 runs (406 atoms): 292 to 930 s each on 16 vCPUs (AMD EPYC, Intel Xeon)."]}